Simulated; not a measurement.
{"formula": "MnRhPdZn", "space_group": "F-43m", "property": "magnetic ground state among collinear orders", "method": {"name": "r²SCAN", "program": "dft", "known_error": "On metals of V to Ni other than oxides and halides in our tests, it told rightly whether a magnet has a net moment or is an antiferromagnet in 82 of 96, made strong magnets' net moments 14% too large on average, and gave moments to 13 of 22 that have no magnetic order. Its competing phases and elements may have used any of our builds. Put on one zero, their energies agreed within 0.13 meV per atom in nine of ten, but about one magnetic run in fifty ended in another state."}, "notes": ["The moments are spins alone, and a site's is that within a sphere whose radius is about 0.4 of its atom's shortest bond.", "Plain r²SCAN's moments in the antiferromagnetic metals that we tested were about right where the measured ones are large, but 1 to 2 μB too high where those are about 2 μB or less. Plain r²SCAN also gives moments, small or large, to many metals that have no magnetic order."], "caution": "Some of these results are doubtful; see the notes after them.", "values": {"magnetic_order": "antiferromagnetic", "kind_of_order_is_decided_in_this_method": true, "net_moment_μB_per_formula_unit": 0.0, "site_moments_μB": {"Mn": [4.0, -4.0], "Rh": [0.05, -0.05], "Pd": [0.08, -0.08]}, "list_of_orders": [{"order": "the ground state's order (spins opposed in half of the Mn–Mn pairs at 4.29 Å and all at 6.07 Å)", "energy_meV_per_magnetic_atom": -11.1}, {"order": "parallel spins", "energy_meV_per_magnetic_atom": 0}, {"order": "spins opposed in 2/3 of the Mn–Mn pairs at 4.29 Å and none at 6.07 Å", "energy_meV_per_magnetic_atom": 14.8}, {"order": "spins opposed in 2/3 of the Mn–Mn pairs at 4.29 Å and 1/3 at 6.07 Å", "energy_meV_per_magnetic_atom": 15.0}]}, "structure": {"cell": {"a": 6.067}, "sites": [["Mn", "4a", 0, 0, 0], ["Rh", "4c", 0.25, 0.25, 0.25], ["Pd", "4d", 0.75, 0.75, 0.75], ["Zn", "4b", 0.5, 0.5, 0.5]], "relaxed_in": "r²SCAN", "starting_structure": "a calculated one from the Alexandria database"}, "ground_state": {"method": "r²SCAN", "program": "dft", "energy_above_hull_meV_per_atom": 12}, "notes_on_the_results": {"notes": ["By their coarse meshes of k-points, the list's energies can be several meV off.", "Spins are opposed in half of the Mn–Mn pairs at 4.29 Å and in all at 6.07 Å. The spins form alternating (111) layers, 3.5 Å apart.", "This is the lowest state found from five collinear starts. The list's distances and energies, per Mn, are from rougher runs with fewer k-points, on the structure relaxed from parallel spins. With the two compared states relaxed and with the full k-points, this state lies 11.2 meV per Mn below parallel spins.", "In its magnetic order, a distortion strains the crystal by up to 0.3%, which is averaged out in the structure that is given."]}}